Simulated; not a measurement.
{"formula": "Mo2C", "space_group": "Pbcn", "property": "dilute substitutional solute", "of": {"solute": "Ag"}, "method": {"name": "r²SCAN supercell, relaxed in a fixed cell and corrected for its strain", "program": "dft", "known_error": "In pure non-magnetic metals, plain r²SCAN missed 22 measured heats of solution by 0.13 eV on average and up to 0.5, 32 changes of volume by 0.6 Å³ and up to 3.8, with transition metals' the worst, and 18 bindings with a vacancy by 0.07 eV and up to 0.2, and all three heats at saturation were 0.3 to 0.7 eV too high; no compound was checked."}, "notes": ["One atom of Ag took the place of one of Mo or C in a supercell of 48 atoms that repeats every 9.3 Å, and the atoms were relaxed in the fixed cell. Each of two unlike sites was calculated.", "No site between the atoms was calculated. Each relaxation kept its starting symmetry, so a lower form with less would have been missed. Zero-point motion and the entropy of vibrations are left out."], "structure": {"cell": {"a": 4.721, "b": 6.053, "c": 5.211}, "sites": [["Mo", "8d", 0.2456, 0.1223, 0.0797], ["C", "4c", 0, 0.3778, 0.25]], "relaxed_in": "r²SCAN", "starting_structure": "a calculated one from the Materials Project"}, "values": {"replaces": "Mo", "heat_of_solution_from_its_element_eV": 2.69, "chemical_potential_of_the_replaced_atom_for_that_heat_from_its_element_eV": -0.08, "heat_of_solution_at_saturation_eV": 2.69, "change_of_volume_Å3_per_solute_atom": 2.8}, "ground_state": {"method": "r²SCAN", "program": "dft", "energy_above_hull_meV_per_atom": 0, "magnetic_order": "none"}, "notes_on_the_results": {"notes": ["Its heat of solution on Mo is 2.69 eV, counted from fcc Ag (space group Fm-3m). That is for the growth of the host that favours the solute most, with a chemical potential, counted from the element at 0 K, of −0.08 eV for Mo, in equilibrium with solid MoC from the Materials Project. It would be 6.63 eV on C, in the growth that favours each. So those differences aren't site preferences. In a growth in which the host is poorest in Mo, the Ag prefers the site of Mo to that of C by 4.10 eV. In a growth in which the host is poorest in C, the Ag prefers the site of Mo to that of C by 3.86 eV. None of the compounds of Ag that were calculated would form first in that growth, so the heat at saturation is the same. The higher that is, the less dissolves.", "Relaxing moves the nearest atoms: 3 C by 0.09 Å outwards on average. By the cell's stress and the host's bulk modulus, each atom of Ag would swell the crystal by 2.8 Å³, or 22% of a mean atom's volume. The Ag has next to no moment."]}, "run_times": {"this_property": ["Choice of a supercell: 1 s on 16 vCPUs (Intel Xeon).", "r²SCAN single point (12 atoms, 1,024 k-points): 49 s on 4 vCPUs (Intel Xeon Platinum 8259CL).", "r²SCAN single point, 6 runs: from 7 s (12 atoms, 1,024 k-points) to 3.3 min (48 atoms, 256 k-points) on 16 vCPUs (AMD EPYC), summing to 7.6 min.", "r²SCAN relaxation in a fixed cell, 4 runs (48 atoms, 3×3×3 k-mesh): from 36 s (5 steps) to 85 s (6 steps) on 16 vCPUs (AMD EPYC), summing to 3.8 min.", "Together these used 3.1 vCPU-hours.", "Its runs, timed or not, include those on the perfect crystal, but not any shared ones behind its elements' energies and its competing phases."]}}